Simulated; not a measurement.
{"property": "energy of a planar fault", "host": "AlP", "host_structure": "zinc-blende", "fault": "inclusion of four hexagonally stacked layers on (1 1 1)", "series": ["The inclusion of four hexagonally stacked layers on (1 1 1) in zinc-blende crystals", "Planar faults in zinc-blende AlP"], "definition": "The energy is the excess over the perfect crystal, for each unit of the fault's area. The energy is the whole inclusion's, with both its faces.", "method": "r²SCAN, with plane waves and PAW, in a periodic cell of 32 atoms with no vacuum, and one fault in its 51 Å. The stacking defines the structure, so none was searched for. The atoms and the cell relaxed along the normal, keeping the threefold symmetry. The plane waves faded out smoothly about a cutoff of 300 eV, with Gaussian smearing of 0.01 eV, and energies are taken to zero width. It was relaxed on 7×7×1 k-points, and its energy is on 12×12×1. The DFT code's search for lower electronic states ran on each final structure, and included magnetic ones. HSE06, PBEsol and LDA repeated it as single points on r²SCAN's structures, at 300, 300 and 300 eV. The structures were scaled by 0.998 for PBEsol and 0.992 for LDA, which brings the pure host to that functional's own volume. HSE06 took the coarser mesh, and its energies add r²SCAN's change from that to the finer one. TASK gave band edges alone. There is no spin–orbit coupling, and no vibration or temperature. Neighbours are listed out to 2.89 Å, or to 1.22 times the nearest one's distance if that is more.", "known_errors": "Against measured intrinsic, I2 and single Shockley faults in 20 semiconductors, the median error was 10% (6 mJ/m²) in r²SCAN, 11% in HSE06, 18% in PBEsol and 29% in LDA. r²SCAN missed by a factor of 1.7 to 4.6 in ZnO, where it was low, and in GaN, InN, BeO, ZnS and ZnSe, where it was high. Other stackings' energies weren't checked. Cells half as long again moved 14 faults' energies by 1.2 mJ/m² (0.5%) on average, and at most by 9 (2.5%).", "fault_energy_mJ_per_m2": {"r2SCAN": 48.2, "HSE06": 40.8, "PBEsol": 27.3, "LDA": 31.6}, "agreement": "The methods agree on the sign. They span 20.9, or 57% of their mean size.", "band_edges": {"about": "These are one-electron levels of the repeated cell, with no exciton. Each shift is from the perfect crystal's edge, aligned by the atoms' potentials midway between faults, and a narrowing over the gap means that the bands overlap. r²SCAN looked for the edges at the crystal's valleys and along lines of the plane's zone, and the other functionals took its best k-points, which are in the cell's first two reciprocal vectors. A share is a level's within 7 Å of a fault's middle, where 31% of the atoms lie. A level that the fault binds weakly or repels depends on the faults' spacing, and on the field that their steps of potential leave between them. A shift away from the gap comes from the repetition, and a lone fault has none. Against 12 measured falls of an exciton's energy at stacking faults, HSE06's narrowing had a median error of 23% (0.03 eV). It was within 15% for six of seven faults in 4H-SiC and 78% too large for the (4,1) fault, and 31 to 52% too small in GaN, ZnO and GaAs. Other boundaries' levels weren't checked. Cells half as long again moved five narrowings by 0.02 eV (14%) on average, and more than doubled 3C-SiC's, which is polar.", "HSE06": {"perfect_gap_eV": 2.281, "narrowing_eV": 0.018, "last_filled_level": {"shift_eV": 0.061, "share_near_a_fault": 0.79, "k_in_the_plane": [0.0, 0.0]}, "first_empty_level": {"shift_eV": 0.043, "share_near_a_fault": 0.05, "k_in_the_plane": [0.5, 0.0]}}, "r2SCAN": {"perfect_gap_eV": 1.925, "narrowing_eV": 0.01, "last_filled_level": {"shift_eV": 0.052, "share_near_a_fault": 0.77, "k_in_the_plane": [0.0, 0.0]}, "first_empty_level": {"shift_eV": 0.042, "share_near_a_fault": 0.05, "k_in_the_plane": [0.5, 0.0]}}, "TASK": {"perfect_gap_eV": 2.48, "narrowing_eV": 0.013, "last_filled_level": {"shift_eV": 0.055, "share_near_a_fault": 0.71, "k_in_the_plane": [0.0, 0.0]}, "first_empty_level": {"shift_eV": 0.042, "share_near_a_fault": 0.05, "k_in_the_plane": [0.5, 0.0]}}, "agreement_on_the_narrowing": "A method is within 0.01 of zero, so the sign is unsure. They span 0.008, or 59% of their mean size."}, "rise_in_an_electron's_potential_energy_across_the_fault_towards_the_cation_face_eV": {"r2SCAN": 0.133, "HSE06": 0.143, "PBEsol": 0.13, "LDA": 0.122}, "at_the_fault_r2SCAN": {"energy_for_each_cell_of_the_plane_meV": 39.1, "area_of_that_cell_ang2": 13.0, "on_the_coarser_mesh_mJ_per_m2": 48.6, "expansion_along_the_normal_ang": 0.04, "before_relaxing_mJ_per_m2": 49.7, "layers_by_cubic_or_hexagonal_stacking": "cccccchhhhcccccc", "nearest_inequivalent_atoms": [{"element": "P", "height_ang": -3.57, "stacking": "hexagonal", "neighbours_ang": "3 Al at 2.373, 1 Al at 2.379", "bader_charge_e": -2.21}, {"element": "Al", "height_ang": -2.78, "stacking": "hexagonal", "neighbours_ang": "3 P at 2.373, 1 P at 2.379", "bader_charge_e": 2.21}, {"element": "P", "height_ang": -0.4, "stacking": "hexagonal", "neighbours_ang": "3 Al at 2.373, 1 Al at 2.379", "bader_charge_e": -2.21}, {"element": "Al", "height_ang": 0.4, "stacking": "hexagonal", "neighbours_ang": "3 P at 2.373, 1 P at 2.379", "bader_charge_e": 2.21}, {"element": "P", "height_ang": 2.78, "stacking": "hexagonal", "neighbours_ang": "3 Al at 2.374, 1 Al at 2.379", "bader_charge_e": -2.21}, {"element": "Al", "height_ang": 3.57, "stacking": "hexagonal", "neighbours_ang": "3 P at 2.374, 1 P at 2.379", "bader_charge_e": 2.21}]}, "perfect_crystal_r2SCAN": {"space_group": "F-43m (216)", "unstrained_cell_to_which_the_indices_refer": {"a_ang": 5.478, "b_ang": 5.478, "c_ang": 5.478, "alpha": 90.0, "beta": 90.0, "gamma": 90.0}, "bulk_modulus_at_fixed_shape_and_sites_GPa": 90, "unstrained_gap_eV": 1.92, "atoms": [{"element": "P", "neighbours_ang": "4 Al at 2.372", "bader_charge_e": -2.21}, {"element": "Al", "neighbours_ang": "4 P at 2.372", "bader_charge_e": 2.21}]}, "structure_r2SCAN": {"space_group": "P3m1 (156)", "cell_ang": [[3.874, 0.0, 0.0], [1.937, 3.355, 0.0], [0.0, 0.0, 50.646]], "atoms_ang": ["Al 0.000 0.000 -0.021", "P 0.000 0.000 2.352", "Al 3.874 2.236 3.142", "P 3.874 2.236 5.514", "Al 1.937 1.118 6.304", "P 1.937 1.118 8.677", "Al 0.000 0.000 9.467", "P 0.000 0.000 11.840", "Al 3.874 2.236 12.630", "P 3.874 2.236 15.003", "Al 1.937 1.118 15.792", "P 1.937 1.118 18.165", "Al 0.000 0.000 18.961", "P 0.000 0.000 21.340", "Al 1.937 1.118 22.134", "P 1.937 1.118 24.513", "Al 0.000 0.000 25.307", "P 0.000 0.000 27.686", "Al 1.937 1.118 28.481", "P 1.937 1.118 30.860", "Al 0.000 0.000 31.649", "P 0.000 0.000 34.021", "Al 3.874 2.236 34.811", "P 3.874 2.236 37.184", "Al 1.937 1.118 37.973", "P 1.937 1.118 40.346", "Al 0.000 0.000 41.136", "P 0.000 0.000 43.509", "Al 3.874 2.236 44.299", "P 3.874 2.236 46.672", "Al 1.937 1.118 47.462", "P 1.937 1.118 49.835"]}, "run_times": ["r²SCAN relaxation of the perfect crystal, in the DFT code (2 atoms): 7 s on 8 vCPUs (AMD EPYC).", "r²SCAN relaxation of a fault, with single points of it and of the perfect crystal, in the DFT code (32 atoms): 106 s on 16 vCPUs (Intel Xeon).", "HSE06 single points on r²SCAN's structures, in the DFT code (32 atoms): 172 s on 16 vCPUs (Intel Xeon 6975P-C).", "PBEsol search for the perfect crystal's volume, in the DFT code (2 atoms): 6 s on 8 vCPUs (Intel Xeon).", "PBEsol single points on r²SCAN's structures, in the DFT code (32 atoms): 69 s on 16 vCPUs (Intel Xeon 6975P-C).", "LDA search for the perfect crystal's volume, in the DFT code (2 atoms): 8 s on 8 vCPUs (Intel Xeon).", "LDA single points on r²SCAN's structures, in the DFT code (32 atoms): 60 s on 16 vCPUs (AMD EPYC 9755).", "TASK single points on r²SCAN's structures, in the DFT code (32 atoms): 193 s on 16 vCPUs (AMD EPYC 9755)."]}